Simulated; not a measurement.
{"property": "XPS core-level shifts at a defect", "host": "diamond", "formula": "C", "space_group": "Fd-3m", "defect": "As on a site of C", "symbol": "As_C(+1)", "charge": 1, "series": ["Core-level shifts of the host's atoms around a guest on a site of C in diamond"], "method": "Every value is calculated by DFT, and not measured, in the plane-wave PAW program VASP 6.6.1. The cell has 216 sites, on a lattice from r²SCAN in our DFT code, with one mean-value k-point, a cutoff of 410 eV and the PAW files As_GW and C. The start is the lowest state of this charge in an earlier search of many sites, shapes and spins, in r²SCAN and HSE06. Its relaxation is in the meta-GGA r²SCAN, as a closed shell. That state's bonds, charges and core levels are used to choose at most three atoms, within 5.5 Å of the defect. On that structure, r²SCAN, the screened hybrid HSE06 and the GGA PBEsol give each one's binding energy as the difference of two total energies (ΔSCF), without and with a whole core hole. Its electron leaves the cell, the valence electrons relax, and the atoms and the other core electrons are held. The hole has no spin, and there is no spin–orbit coupling. Such an energy holds a constant of the PAW file, so only its shift is given, from a reference in the same supercell. Our own code aligns each cell with the perfect one by its far atoms' core levels, and takes out the potential of a charged defect's images, as Kumagai and Oba's point charges (Phys. Rev. B 89, 195205) in the crystal's calculated static permittivity. The warm-ups start from neutral atoms' density, which in a charged cell draws a harmless warning from VASP's mixer (BRMIX).", "definitions": "A positive shift is to a higher binding energy. It's that between two peaks of one sample, with one Fermi level, in the limit of few defects. A defect that moves the Fermi level also moves all the peaks together, which isn't counted. A charged defect's own potential is counted, with no screening by free carriers or by a nearby defect of the other sign. The initial-state part is from the Kohn–Sham core level in the ground state, and the screening part is the rest, which is negative where the electrons screen the hole better than at the reference. The final state is the one that an SCF with a closed shell reached, and there are no satellites, widths or intensities. Few atoms lie beside a dilute defect, so a shift doesn't show that its peak could be seen. A small v is a vacancy.", "lab_check": "This method missed its lab check, whose mark was a mean miss of 25%. On 36 shifts of a host's atom with one or two known bonds changed, r²SCAN's mean miss was 0.63 eV, or 56% of the measured shifts' mean size (59% in HSE06 and 52% in PBEsol). Of the 34 that were measured at 0.3 eV or more, it gave 33 the right sign and 1 almost no shift, but it gave the smaller shift of Si–H in silicon the wrong sign. All are lines of O, C, Si, Ge or As, so no metal's line was checked, and none was measured at a lone defect in a bulk crystal. They are of the same bond at a surface, at an interface or in a film, where its strain, screening and charge differ. Our shift was too large in 13 of the 14 where our defect was charged (mostly O–H), and too small in 15 of the 22 where it was neutral. On 6 shifts between two forms of a guest, mostly in heavily doped or implanted samples, r²SCAN's mean miss was 2.55 eV (89%), with every sign right. Most of that miss is from two shifts in SiO₂ between forms of opposite charge, which it made about 2.5 times too large.", "known_error": "In our tests in r²SCAN, a cell about twice as large moved 35 shifts at 16 charged defects by a mean 0.02 eV (1.5% of their mean size) and at most 0.08, and 12 shifts at 6 neutral ones by a mean 0.04 eV (6%) and at most 0.15, at a deep defect in silicon. A cutoff of 600 eV with harder PAW files for the light elements moved 20 shifts by a mean 0.01 eV (0.7%). Like atoms' core levels in the perfect cells differ by up to 0.04 eV, and mostly by under 0.01, so a shift of under 0.1 eV means little. Searching 61 defects again, with three times the random moves, found a lower state at 7 of their 183 stable charges (4%).", "notes": ["As's own line isn't given, as this defect is the reference for As's other forms in this crystal.", "With one k-point, atoms that should be alike beside a deep defect in silicon can differ in their places and shifts, and the most shifted of them is the one given. This host has shown the same error."], "lines": [{"line": "C 1s", "atom": "C5", "which": "the C whose bonds the defect changes most, or one of several such, which is on or near a site of its own, 1.8 Å from the nearest part of the defect", "neighbours_in_r²SCAN": "3 C at 1.52 Å and 1 As at 1.77 Å", "against": "the line of C in the perfect crystal", "shift_eV": {"r²SCAN": 0.74, "HSE06": 0.74, "PBEsol": 0.77}, "agreement_between_methods": "The three methods agree on the sign. They span 0.03 eV, or 4% of their mean size.", "parts_in_r²SCAN_eV": {"initial_state": 0.85, "screening": -0.11}, "alignment_and_images_included_in_r²SCAN_eV": 0.73, "reference_sites_in_r²SCAN": [{"neighbours": "4 C at 1.54 Å"}]}, {"line": "C 1s", "atom": "C7", "which": "of the C at and around the defect, the one with the largest initial-state shift, which is on or near a site of its own, 2.6 Å from the nearest part of the defect", "neighbours_in_r²SCAN": "4 C at 1.52 to 1.56 Å", "against": "the line of C in the perfect crystal", "shift_eV": {"r²SCAN": 1.01, "HSE06": 1.02, "PBEsol": 0.99}, "agreement_between_methods": "The three methods agree on the sign. They span 0.03 eV, or 3% of their mean size.", "parts_in_r²SCAN_eV": {"initial_state": 1.03, "screening": -0.02}, "alignment_and_images_included_in_r²SCAN_eV": 0.71, "reference_sites_in_r²SCAN": [{"neighbours": "4 C at 1.54 Å"}]}], "structure_in_r²SCAN": {"shape": "One As lies on a 4-fold site of C, with 4 C at 1.77 Å.", "largest_force_eV_per_Å": 0.01, "triplet_above_the_closed_shell_at_this_structure_and_k_point_eV": 4.86, "nearest_and_most_shifted_atoms": {"columns": "atom, x, y and z (Å from the defect's middle), and initial-state shift (eV; C 1s) from its own site in the perfect crystal, or for one of the defect's own atoms from its reference", "rows": ["As1 0.000 0.000 0.000 –", "C2 1.019 1.020 1.020 +0.84", "C3 -1.020 1.020 -1.019 +0.84", "C4 -1.020 -1.019 1.020 +0.84", "C5 1.020 -1.020 -1.020 +0.85", "C6 0.010 -1.823 -1.823 +1.02", "C7 1.824 -1.823 -0.010 +1.03", "C8 1.824 -0.010 -1.823 +1.02", "C9 -1.824 0.011 -1.823 +1.02", "C10 -1.824 -1.823 0.011 +1.02", "C11 1.823 1.824 0.011 +1.02", "C12 1.823 0.011 1.824 +1.02", "C13 -0.011 1.824 -1.823 +1.02", "C14 -0.011 -1.823 1.824 +1.02", "C15 0.010 1.824 1.824 +1.02", "C16 -1.824 1.824 -0.010 +1.02", "C17 -1.824 -0.009 1.824 +1.02"]}, "primitive_cell_Å": ["0.0000 1.7799 -1.7799", "-1.7799 -1.7799 0.0000", "0.0000 1.7799 1.7799"], "supercell_matrix": [[-3, 0, 3], [-3, 0, -3], [-3, -6, -3]], "nearest_image_Å": 10.7}, "run_times": ["r²SCAN relaxation in VASP, with core levels and a triplet's single point (216 atoms): 177 s on 16 vCPUs (AMD EPYC).", "r²SCAN relaxation of the perfect cell in VASP, with core levels and Bader charges (216 atoms): 156 s on 16 vCPUs (AMD EPYC).", "r²SCAN single point in VASP, and its Bader charges in critic2 (216 atoms): 141 s on 16 vCPUs (AMD EPYC).", "r²SCAN single points without a core hole and with each, in VASP, from a semilocal warm-up (216 atoms): 224 s on 32 vCPUs (AMD EPYC).", "r²SCAN single points without a core hole and with each, in VASP, from a semilocal warm-up (216 atoms): 201 s on 16 vCPUs (AMD EPYC).", "HSE06 single point without a core hole, in VASP, from a semilocal warm-up, 2 runs (216 atoms): 385 to 424 s each on 16 vCPUs (AMD EPYC).", "HSE06 single point with a core hole, in VASP, from a semilocal warm-up, 3 runs (216 atoms): 319 to 416 s each on 16 vCPUs (AMD EPYC).", "PBEsol single points without a core hole and with each, in VASP, from a semilocal warm-up (216 atoms): 76 s on 32 vCPUs (AMD EPYC).", "PBEsol single point without a core hole, in VASP, from a semilocal warm-up (216 atoms): 80 s on 16 vCPUs (AMD EPYC).", "PBEsol single points without a core hole and with each, in VASP, from a semilocal warm-up (216 atoms): 156 s on 16 vCPUs (AMD EPYC)."]}